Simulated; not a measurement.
{"formula": "HfGa", "space_group": "Pbcm", "property": "relaxed structure and formation energy", "method": {"name": "r²SCAN", "program": "dft", "known_error": "On alloys and other crystals with few anions or none in our tests, it missed measured formation enthalpies by 0.05 eV per atom and volumes by 1.5% on average. Its competing phases and elements may have used any of our builds. Put on one zero, their energies agreed within 0.13 meV per atom in nine of ten, but about one magnetic run in fifty ended in another state."}, "notes": ["The values with spin–orbit coupling rest on a further run, with no atom moved. All the others leave it out.", "The hull is built from a list of measured and predicted phases of these elements, in the same method. Most of those were relaxed by a learned potential and then loosely by DFT, which in a few left the potential's cell as it was.", "In our tests the cohesive energies of 22 transition metals missed by 0.4 eV per atom on average, and a compound carries its elements' errors in proportion.", "The states at the Fermi level are averaged over about 0.1 eV.", "A label such as Hf1 counts that element's sites, in the structure's order.", "The formation energy is relative to hcp Hf and α-Ga.", "A real form can lie above another if it is made at high pressure or temperature. DFT can also misrank two forms, as r²SCAN puts rutile above anatase, and hcp Co above bcc."], "values": {"formation_energy_eV_per_atom": -0.575, "energy_above_hull_meV_per_atom": 29, "cohesive_energy_eV_per_atom": 5.18, "band_gap_eV": 0.0, "states_at_fermi_level_per_eV_per_atom": 0.4, "unenhanced_sommerfeld_coefficient_mJ_per_K2_per_mol_of_atoms": 0.95, "density_g_per_cm3": 11.27, "volume_Å3_per_atom": 18.28, "magnetic_order": "none", "formation_energy_with_spin_orbit_eV_per_atom": -0.575, "band_gap_with_spin_orbit_eV": 0.0, "states_at_fermi_level_with_spin_orbit_per_eV_per_atom": 0.41, "dimensions_of_bonding": 3, "is_polar": false, "nearest_neighbours_Å": {"Ga–Ga": 2.61, "Hf–Ga": 2.69}, "neighbours": {"Hf1": "6 Ga (2 at 2.78, 2 at 2.86 and 2 at 2.92 Å) and 8 Hf (2 at 2.82 and 6 at 3.28 to 3.64 Å)", "Hf2": "7 Ga at 2.69 to 3.07 Å and 9 Hf at 3.28 to 3.75 Å", "Hf3": "9 Ga at 2.78 to 2.98 Å and 6 Hf (2 at 3.44, 2 at 3.56 and 2 at 3.58 Å)", "Ga1": "4 Ga (2 at 2.61 and 2 at 2.82 Å) and 6 Hf (2 at 2.78, 2 at 2.80 and 2 at 2.89 Å)", "Ga2": "9 Hf at 2.79 to 3.07 Å", "Ga3": "2 Ga at 2.61 Å and 7 Hf at 2.69 to 2.98 Å"}, "lowest_mixture_of_other_formulas": [{"formula": "Hf11Ga10", "space_group": "I4/mmm", "share_of_atoms": 0.808, "formation_energy_eV_per_atom": -0.565, "structure_is_from": "the Materials Project"}, {"formula": "Hf2Ga3", "space_group": "Fdd2", "share_of_atoms": 0.192, "formation_energy_eV_per_atom": -0.561, "structure_is_from": "the Materials Project"}], "energy_above_that_mixture_meV_per_atom": -11}, "measured": ["Measured at an unlisted temperature: a = 9.171 Å, b = 8.503 Å and c = 5.648 Å (Dopovidi Akademii Nauk Ukrains'koi RSR, Seriya B: Geologichni, Khimichni ta Biologichni Nauki, page 44, 1986; COD 1522450). The relaxed volume is 0.4% smaller. In the measured cell, the relaxed fractional coordinates put every atom within 0.28 Å of its measured place. One Ga atom's 2 nearest Ga in the measured crystal lie at a mean of 2.73 Å, and in the relaxed one the same atoms lie at a mean of 2.61 Å. Either the calculation or the measurement may be at fault, since published coordinates are often much less sure than the cell.", "Measured: volume 18.35 Å³/atom (diffraction)."], "structure": {"cell": {"a": 9.15, "b": 8.503, "c": 5.639}, "sites": [["Hf", "4c", 0.111, 0.25, 0], ["Hf", "4d", 0.1942, 0.6346, 0.25], ["Hf", "4d", 0.3833, 0.0259, 0.25], ["Ga", "4c", 0.5642, 0.25, 0], ["Ga", "4d", 0.0868, 0.9508, 0.25], ["Ga", "4d", 0.3495, 0.3655, 0.25]], "relaxed_in": "r²SCAN", "before_relaxation": {"source": "a measured one from the Crystallography Open Database", "space_group": "Pbcm", "cell": {"a": 9.171, "b": 8.503, "c": 5.648}, "sites": [["Hf", "4c", 0.112, 0.25, 0], ["Hf", "4d", 0.1918, 0.6407, 0.25], ["Hf", "4d", 0.374, 0.027, 0.25], ["Ga", "4c", 0.556, 0.25, 0], ["Ga", "4d", 0.077, 0.963, 0.25], ["Ga", "4d", 0.341, 0.397, 0.25]]}}, "notes_on_the_results": {"notes": ["DFT reaches this structure both by itself and after a learned potential has taken the relaxation's first steps. No distortion of lower symmetry was looked for, except any that an order of spins or orbitals brings, so the crystal may be unstable against one.", "The crystal lies 29 meV per atom above another structure of this formula, one built by analogy with a form of ZrGa, in space group I4_1/amd. That structure has a formation energy of −0.604 eV per atom and 18.4 Å³ per atom, and is listed with 8 atoms in its primitive cell. On its own mesh of k-points, that structure's gap is zero in r²SCAN.", "The relaxed crystal is itself among the listed phases, one from the Materials Project, and the Materials Project or the COD lists a sample in its space group.", "No lower state came from starting with parallel or opposed spins."]}, "run_times": {"relaxation_and_ground_state": ["The learned potential PET-MAD, first guess at the structure, which DFT may not use (24 atoms): 12 s on 4 vCPUs (AMD EPYC).", "r²SCAN single point, 13 runs: from 28 s (24 atoms, 24 k-points, spin-polarised) to 3.8 min (48 atoms, 48 k-points, spin-polarised, light settings) on 4 vCPUs, summing to 16 min.", "r²SCAN relaxation, 2 runs (24 atoms, 5 steps): 43 s (54 k-points) and 91 s (90 k-points) on 4 vCPUs.", "r²SCAN single point with band energies (24 atoms, 120 k-points, bands at 116 k-points): 2.9 min on 4 vCPUs (Intel Xeon 6975P-C).", "r²SCAN single point with density of states (24 atoms, 54 k-points, 432-point k-mesh for the density of states): 84 s on 4 vCPUs (AMD EPYC).", "r²SCAN+SOC single point with density of states (24 atoms, 54 k-points, 432-point k-mesh for the density of states): 2.4 min on 16 vCPUs (AMD EPYC).", "Together these used 2.1 vCPU-hours."]}}